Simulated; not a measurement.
{"formula": "ScFeCo2", "space_group": "R-3m", "property": "relaxed structure and formation energy", "method": {"name": "r²SCAN", "program": "dft", "known_error": "On magnetic metals in our tests, it missed measured formation enthalpies by 0.08 eV per atom and volumes by 2% on average. Its competing phases and elements may have used any of our builds. Put on one zero, their energies agreed within 0.13 meV per atom in nine of ten, but about one magnetic run in fifty ended in another state."}, "notes": ["A learned potential took the relaxation's first steps, and DFT finished it. No distortion of lower symmetry was looked for, except any that an order of spins or orbitals brings, so the crystal may be unstable against one.", "The hull is built from a list of measured and predicted phases of these elements, in the same method. Most of those were relaxed by a learned potential and then loosely by DFT, which in a few left the potential's cell as it was.", "In our tests the cohesive energies of 22 transition metals missed by 0.4 eV per atom on average, and a compound carries its elements' errors in proportion.", "The states at the Fermi level are averaged over about 0.1 eV.", "A label such as Sc1 counts that element's sites, in the structure's order.", "The formation energy is relative to hcp Sc (ferromagnetic in r²SCAN, unlike the real metal; the moments lower that metal by about 40 meV per Sc atom), ferromagnetic bcc Fe and ferromagnetic fcc Co (lower in r²SCAN than its usual form).", "Our list of phases has no other structure of this formula, so none was compared.", "r²SCAN puts the magnetic metals Cr, Fe and Co too low in energy beside many of their compounds, so one that has been made can seem unstable, most of all where that element is among its competing phases. In our tests, the formation energies of CoSb, Co₂P, Zr₂Co, HfCo₂, FeGe, FeSi and Cr₃Si lay about 0.1 to 0.2 eV per atom above measured ones, but those of Pt's alloys with Cr or Fe (CrPt₃, FePt, FePt₃ and Fe₃Pt) lay about as far below.", "r²SCAN can give a metal moments that are too large, or that the real one lacks, and can choose the wrong order."], "values": {"formation_energy_eV_per_atom": -0.225, "energy_above_hull_meV_per_atom": 41, "cohesive_energy_eV_per_atom": 4.76, "band_gap_eV": 0.0, "states_at_fermi_level_per_eV_per_atom": 0.66, "unenhanced_sommerfeld_coefficient_mJ_per_K2_per_mol_of_atoms": 1.56, "density_g_per_cm3": 6.68, "volume_Å3_per_atom": 13.59, "magnetic_order": "ferromagnetic", "kind_of_order_is_decided_in_this_method": true, "net_moment_μB_per_formula_unit": 4.87, "dimensions_of_bonding": 3, "is_polar": false, "nearest_neighbours_Å": {"Fe–Co": 2.4, "Sc–Co": 2.82, "Sc–Fe": 2.85}, "neighbours": {"Sc1": "6 Fe at 2.85 Å, 12 Co at 3.14 Å and 2 Sc at 3.31 Å", "Sc2": "9 Co (6 at 2.82 and 3 at 2.86 Å), 3 Fe at 2.90 Å and 4 Sc (3 at 3.06 and 1 at 3.31 Å)", "Fe1": "6 Co at 2.41 Å and 6 Sc at 2.90 Å [icosahedron]", "Fe2": "6 Co (3 at 2.40 and 3 at 2.41 Å), 3 Sc at 2.85 Å and 3 Fe at 2.85 Å", "Co": "3 Fe (1 at 2.40 and 2 at 2.41 Å), 4 Co (2 at 2.43 and 2 at 2.50 Å) and 5 Sc (2 at 2.82, 1 at 2.86 and 2 at 3.14 Å) [icosahedron]"}, "lowest_mixture_of_other_formulas": [{"formula": "Sc2FeCo3", "space_group": "R-3m", "share_of_atoms": 0.75, "formation_energy_eV_per_atom": -0.281, "structure_is_from": "Alexandria"}, {"formula": "FeCo", "space_group": "Pm-3m", "share_of_atoms": 0.25, "formation_energy_eV_per_atom": -0.219, "structure_is_from": "the Materials Project"}], "energy_above_that_mixture_meV_per_atom": 41}, "structure": {"cell": {"a": 4.93, "c": 23.241}, "sites": [["Sc", "3a", 0, 0, 0], ["Sc", "6c", 0, 0, 0.1425], ["Fe", "3b", 0, 0, 0.5], ["Fe", "6c", 0, 0, 0.3344], ["Co", "18h", 0.1642, 0.8358, 0.2499]], "relaxed_in": "r²SCAN", "before_relaxation": {"source": "a calculated one from the Alexandria database", "space_group": "R-3m", "cell": {"a": 4.904, "c": 23.415}, "sites": [["Sc", "3a", 0, 0, 0], ["Sc", "6c", 0, 0, 0.1408], ["Fe", "3b", 0, 0, 0.5], ["Fe", "6c", 0, 0, 0.3346], ["Co", "18h", 0.1637, 0.8363, 0.2495]]}}, "notes_on_the_results": {"notes": ["The relaxed crystal is itself among the listed phases, one from Alexandria."]}, "run_times": {"relaxation_and_ground_state": ["The learned potential PET-OMat, first guess at the structure, which DFT may not use (12 atoms): 8 s on 4 vCPUs (Intel Xeon).", "r²SCAN single point, 2 runs (12 atoms, spin-polarised): 20 s (64 k-points) and 47 s (256 k-points, light settings) on 4 vCPUs (Intel Xeon).", "r²SCAN single point, 3 runs (spin-polarised, light settings): from 87 s (12 atoms, 256 k-points) to 5.3 min (24 atoms, 128 k-points) on 16 vCPUs (AMD EPYC), summing to 8.2 min.", "r²SCAN relaxation, 4 runs (spin-polarised): from 39 s (12 atoms, 256 k-points, 5 steps) to 88 s (24 atoms, 128 k-points, 6 steps) on 4 vCPUs, summing to 4.0 min.", "r²SCAN single point, 7 runs (light settings): from 11 s (12 atoms, 256 k-points, spin-polarised) to 65 s (24 atoms, 128 k-points, spin-polarised) on 4 vCPUs, summing to 3.2 min.", "r²SCAN single point, 5 runs (spin-polarised): from 11 s (12 atoms, 500 k-points) to 38 s (24 atoms, 338 k-points) on 16 vCPUs, summing to 99 s.", "r²SCAN single point, with its SCF unconverged, 2 runs (12 atoms, 256 k-points, spin-polarised, light settings): 3.4 min each on 4 vCPUs (Intel Xeon 6975P-C).", "r²SCAN single point with band energies (12 atoms, 500 k-points, bands at 150 k-points, spin-polarised): 17 s on 16 vCPUs (AMD EPYC).", "Together these used 3.7 vCPU-hours."]}}